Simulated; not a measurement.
{"formula": "YGaO3", "space_group": "P6_3cm", "property": "electric field gradients and quadrupole couplings", "method": {"name": "r²SCAN", "program": "dft", "known_error": "In our tests on 74 crystals, 83 quadrupole couplings of various elements lay typically 10% from the measured ones, and within 25% four times in five, though small ones can be far off."}, "notes": ["The gradients are for atoms at rest. Vzz is the tensor's principal value of largest size. A coupling is the size of eQVzz/h, for the isotope's tabulated quadrupole moment Q (Stone, IAEA, INDC(NDS)-0833, 2021). A site's number counts its element's sites in the structure's order.", "The remaining notes are on the crystal's structure and ground state.", "A real form can lie above another if it is made at high pressure or temperature. DFT can also misrank two forms, as r²SCAN puts rutile above anatase, and hcp Co above bcc.", "The gap in r²SCAN is typically 20 to 30% too narrow, by our tests."], "caution": "The crystal's structure or ground state is in some doubt; see the notes after the results.", "values": {"sites": {"Y1": {"Vzz_1e21_V_per_m2": 0.76, "asymmetry": 0.0}, "Y2": {"Vzz_1e21_V_per_m2": 6.1, "asymmetry": 0.0}, "Ga": {"Vzz_1e21_V_per_m2": -12.2, "asymmetry": 0.04, "Vzz_axis": "towards a neighbouring O", "isotope": "69Ga", "quadrupole_coupling_size_MHz": 50.6, "highest_NQR_line_MHz": 25.3}, "O1": {"Vzz_1e21_V_per_m2": -8.56, "asymmetry": 0.0, "isotope": "17O", "quadrupole_coupling_size_MHz": 5.3, "highest_NQR_line_MHz": 1.59}, "O2": {"Vzz_1e21_V_per_m2": -8.42, "asymmetry": 0.0, "isotope": "17O", "quadrupole_coupling_size_MHz": 5.21, "highest_NQR_line_MHz": 1.56}, "O3": {"Vzz_1e21_V_per_m2": 4.8, "asymmetry": 0.15, "isotope": "17O", "quadrupole_coupling_size_MHz": 2.97, "highest_NQR_line_MHz": 0.888}, "O4": {"Vzz_1e21_V_per_m2": 5.14, "asymmetry": 0.07, "isotope": "17O", "quadrupole_coupling_size_MHz": 3.18, "highest_NQR_line_MHz": 0.953}}}, "structure": {"cell": {"a": 6.052, "c": 11.623}, "sites": [["Y", "2a", 0, 0, 0], ["Y", "4b", "1/3", "2/3", 0.0408], ["Ga", "6c", 0.3343, 0, 0.2743], ["O", "2a", 0, 0, 0.2957], ["O", "4b", "1/3", "2/3", 0.2566], ["O", "6c", 0.3071, 0, 0.1124], ["O", "6c", 0.3591, 0, 0.4353]], "relaxed_in": "r²SCAN", "starting_structure": "a calculated one from the Materials Project"}, "ground_state": {"method": "r²SCAN", "program": "dft", "energy_above_hull_meV_per_atom": 38, "magnetic_order": "none"}, "notes_on_the_results": {"notes": ["By Löwdin's projections, Ga's p orbital along the axis of Vzz holds 0.47 electrons, and the two across it 0.41 each on average. These counts move charge from anions to cations, so they compare only between sites with like neighbours, and to about 0.03 electron. So small an imbalance says little about the gradient.", "The remaining notes are on the crystal's structure and ground state.", "Another structure of this formula, one built by analogy in space group Pnma, lies 7 meV per atom below the crystal."]}, "run_times": {"this_property": ["r²SCAN single point with electric field gradients (30 atoms, 144 k-points): 20 s on 4 vCPUs (AMD EPYC).", "r²SCAN single point (30 atoms, 144 k-points): 31 s on 4 vCPUs (AMD EPYC).", "Together these used 3.4 vCPU-minutes."]}}